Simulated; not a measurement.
{"formula": "Y5Ag4Al", "space_group": "P4/mmm", "property": "electric field gradients and quadrupole couplings", "method": {"name": "r²SCAN", "program": "dft", "known_error": "In our tests on 74 crystals, 83 quadrupole couplings of various elements lay typically 10% from the measured ones, and within 25% four times in five, though small ones can be far off."}, "notes": ["The gradients are for atoms at rest. Vzz is the tensor's principal value of largest size. A coupling is the size of eQVzz/h, for the isotope's tabulated quadrupole moment Q (Stone, IAEA, INDC(NDS)-0833, 2021). A site's number counts its element's sites in the structure's order."], "values": {"sites": {"Y1": {"Vzz_1e21_V_per_m2": -0.4, "asymmetry": 0.0}, "Y2": {"Vzz_1e21_V_per_m2": -2.08, "asymmetry": 0.0}, "Y3": {"Vzz_1e21_V_per_m2": 0.28, "asymmetry": 0.0}, "Ag1": {"Vzz_1e21_V_per_m2": null}, "Ag2": {"Vzz_1e21_V_per_m2": 0.21, "asymmetry": 0.0}, "Al": {"Vzz_1e21_V_per_m2": -1.05, "asymmetry": 0.0, "Vzz_axis": "along c", "isotope": "27Al", "quadrupole_coupling_size_MHz": 3.71, "highest_NQR_line_MHz": 1.11}}}, "structure": {"cell": {"a": 3.61, "c": 18.241}, "sites": [["Y", "1a", 0, 0, 0], ["Y", "2g", 0, 0, 0.1999], ["Y", "2g", 0, 0, 0.4001], ["Ag", "2h", 0.5, 0.5, 0.0985], ["Ag", "2h", 0.5, 0.5, 0.3019], ["Al", "1d", 0.5, 0.5, 0.5]], "relaxed_in": "r²SCAN", "starting_structure": "a calculated one from the Alexandria database"}, "ground_state": {"method": "r²SCAN", "program": "dft", "energy_above_hull_meV_per_atom": 3, "magnetic_order": "none"}, "notes_on_the_results": {"notes": ["In 10²¹ V/m², Vzz comes out as +0.06 (asymmetry 0.00) at Ag1. That isn't given as a value, since it changes much with the k-points.", "By Löwdin's projections, Al's p orbital along the axis of Vzz holds 0.94 electrons, and the two across it 0.78 each on average. These counts move charge from anions to cations, so they compare only between sites with like neighbours, and to about 0.03 electron. In our tests an imbalance of under 0.2 electron followed the gradient poorly.", "At Y1, Y2, Y3 and Ag2, a coarser mesh of k-points may change the gradient by up to a quarter, or by 0.04 × 10²¹ V/m² where it is small."]}, "run_times": {"this_property": ["r²SCAN single point with electric field gradients, 2 runs (10 atoms): 12 s (784 k-points) and 20 s (1,734 k-points) on 16 vCPUs (AMD EPYC).", "r²SCAN single point (10 atoms, 392 k-points): 30 s on 4 vCPUs (AMD EPYC).", "Together these used 11 vCPU-minutes."]}}